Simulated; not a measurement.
{"layers_of": "EtCp", "formula": "C7H9", "series": "Only the coverage changes.", "abbreviations": {"EtCp": "ethylcyclopentadienyl, C7H9"}, "face": "NiAl(100)", "about": "Part of a network of reactions for the thermal atomic layer deposition of NiAl on itself. The slab was cut from the crystal at rev-vdW-DF2's lattice (a = 2.881 Å), and is 8.6 Å thick, with its lowest 57% of atoms held and Al outermost. In rev-vdW-DF2 its surface energy is 26% above that of the lowest face that was tried, (110), at chemical potentials midway between those of the film's equilibria with its two neighbouring solids. In rev-vdW-DF2's tests of this slab with Cl, CO and an adatom, a finer k-mesh than the energies' moved an energy of adsorption by up to 0.02 eV (1.4%), a wider cell (where the site was the same) by 0.007 eV (0.4%), and more held layers by 0.03 eV (1.9%), where the percentages are of those energies' mean size.", "method": "Plane-wave PAW DFT in our DFT code. rev-vdW-DF2 made the structures and vibrations, from starts that learned potentials proposed, and r²SCAN+rVV10, optB88-vdW and RPBE are single points on those structures. optB88-vdW is close kin to rev-vdW-DF2, so their agreement shows little. RPBE has no dispersion, so it binds large fragments too weakly, to the slab and to each other. A star marks what is adsorbed. Energies are electronic, with no zero-point energy unless they say so. PET-MAD ran with D3 dispersion. The slab is Al72Ni54, with its lowest 72 atoms held, in a cell of 1.49 nm² by 30 Å, with a dipole correction. Its k-mesh is 2×2 shifted for structures and 3×3 shifted for energies, which are extrapolated from a Gaussian smearing of 0.2 eV. Each energy had a search for lower electronic states. rev-vdW-DF2's also tested for a magnet, and the other methods have spin only where it found one. Each layer is the lowest that was found with every copy whole and touching the slab, and with no atom of the slab over about 1.8 Å from its site. It has to repeat with the cell, so an order that doesn't fit is missed. Copies may not come within bonding distance, of about 1.25 single bonds, except by metal, Si or B atoms, or as bare P. Nothing here tests a layer against breaking up, or against a compound of the film. The cell holds only a few copies, and some counts can't pack evenly in it. So where the binding jumps, and by how much, depends on the cell as well as on the ligand. ", "known_errors": ["Against 9 binding energies of H, O and small molecules on Ru, Rh and Ir, derived from measurements, the mean absolute error was 0.33 eV (29% of the mean size) in rev-vdW-DF2, 0.49 (43%) in r²SCAN+rVV10, 0.33 (29%) in optB88-vdW and 0.29 (25%) in RPBE. In rev-vdW-DF2, all of them were too strong. RPBE's error is mostly that of NH₃ and two alkanes, which it binds too weakly or not at all. In rev-vdW-DF2, 7 differences between them of over 0.2 eV (0.61 on average) were 25% off, and 100% had the right sign. So rev-vdW-DF2 missed our pass mark (0.2 eV and 25%, with differences under 50% off and 85% right in sign). Trends between faces are barely tested. No measured case had a halogen, a precursor or a large ligand, or was on Mo or a compound.", "Against the 7 densest layers seen in vacuum on Ru and Rh, the mean absolute error was 0.10 of a layer (17% of the mean size) in rev-vdW-DF2, 0.14 (23%) in r²SCAN+rVV10, 0.10 (17%) in optB88-vdW and 0.08 (14%) in RPBE. Ours end where one more molecule binds by under 30 kT, partly at assumed temperatures, and Cl's and Br's were 56% and 31% too dense in rev-vdW-DF2, though slow sticking may limit the measured ones. Against 2 measured falls of binding with coverage on Ru, the mean absolute error was 0.18 eV (41% of the mean size) in rev-vdW-DF2, 0.15 (34%) in r²SCAN+rVV10, 0.18 (40%) in optB88-vdW and 0.07 (16%) in RPBE. So rev-vdW-DF2 met our pass mark (20% in the layers, and 0.2 eV and 50% in the falls). No measured case was of a large ligand, or on Mo or a compound.", "For 42 random fragments and faces, a search twice as long from another seed differed by 0.010 eV a copy on average over 216 counts (4% of their mean change with coverage), and 0.24 at worst, where no atom of the slab had moved by over 0.8 Å. Where one had, it was 0.037 eV a copy on average over 69 counts (11% of their mean change with coverage), and 0.23 at worst.", "In 54 random cases with no spin in the narrower cells, VASP's r²SCAN+rVV10 gave the changes in a copy's mean energy with coverage within 0.011 eV of this program's on average (2.4% of their mean size), and 0.05 eV at worst."], "search": "At each count the learned potential PET-MAD began 48 to 128 relaxations, of ordered and random arrangements and of changes to the lowest. Another learned potential also ranked the lowest, with short anneals. DFT relaxed up to 5 of each count, and a lower one may exist.", "reaction": "7 CH4(g) → (EtCp)* + 9.5 H2(g)", "how_to_read": "A further copy's energy is the mean for those added since the row before. Structures have z from the clean slab's highest atom, and leave out H. Distances between copies leave out H.", "clean_face_in_rev-vdW-DF2": {"sides_Å": [[12.22, 0.0], [0.0, 12.22]], "repeats_of_its_smallest_cell": 18, "work_function_eV": 4.24, "highest_atoms_Å": "Ni 10.19 10.19 -1.38; Ni 6.11 10.18 -1.37; Ni 8.15 8.15 -1.38; Ni 10.18 6.11 -1.38; Ni 2.04 10.18 -1.39; Ni 4.08 8.15 -1.38; Ni 6.11 6.11 -1.38; Ni 8.14 4.07 -1.38; Ni 10.18 2.04 -1.38; Ni 0.00 8.15 -1.38; Ni 2.04 6.11 -1.38; Ni 4.07 4.08 -1.38; Ni 6.11 2.04 -1.38; Ni 8.15 0.00 -1.38; Ni 0.00 4.07 -1.38; Ni 2.03 2.04 -1.38; Ni 4.07 0.00 -1.38; Ni 0.00 0.00 -1.38; Al 10.18 8.15 0.00; Al 6.11 8.15 0.00; Al 8.15 6.11 0.00; Al 10.18 4.08 0.00; Al 2.04 8.15 0.00; Al 4.08 6.11 0.00; Al 6.11 4.07 0.00; Al 8.15 2.04 0.00; Al 10.19 0.00 0.00; Al 0.00 6.11 0.00; Al 2.04 4.07 0.00; Al 4.07 2.04 0.00; Al 6.11 0.00 0.00; Al 8.15 10.18 0.00; Al 0.00 2.03 0.00; Al 2.04 0.00 0.00; Al 4.07 10.18 0.00; Al 0.00 10.18 0.00"}, "layers": [{"copies": 1, "per_nm²": 0.7, "each_further_copy_eV": {"rev-vdW-DF2": 4.66, "r²SCAN+rVV10": 5.4, "optB88-vdW": 4.58, "RPBE": 6.81, "range": "2.23 eV, 42% of their mean size (0.82 eV without RPBE)", "signs": "agree"}, "in_rev-vdW-DF2": {"copies_by_their_bonds": {"C to 1 Al (×4)": 1}, "bonds_to_the_slab_Å": {"C–Al": "2.03 to 2.28"}, "mean_bader_charge_e": -2.07, "work_function_eV": 3.85, "largest_move_of_a_slab_atom_Å": 0.09, "structure_Å": "C 9.46 7.39 3.56; C 8.13 7.99 3.09; C 7.17 7.04 2.45; C 5.84 7.43 2.04; C 5.01 6.12 1.88; C 6.09 4.97 1.89; C 7.40 5.69 2.16"}}, {"copies": 2, "per_nm²": 1.3, "each_further_copy_eV": {"rev-vdW-DF2": 4.7, "r²SCAN+rVV10": 5.46, "optB88-vdW": 4.6, "RPBE": 6.92, "range": "2.32 eV, 43% of their mean size (0.86 eV without RPBE)", "signs": "agree"}, "mean_of_all_copies_eV": {"rev-vdW-DF2": 4.68, "r²SCAN+rVV10": 5.43, "optB88-vdW": 4.59, "RPBE": 6.86}, "in_rev-vdW-DF2": {"copies_by_their_bonds": {"C to 1 Al (×4)": 2}, "bonds_to_the_slab_Å": {"C–Al": "2.04 to 2.30"}, "to_the_nearest_other_copy_Å": "4.82", "mean_bader_charge_e": -2.08, "work_function_eV": 3.53, "largest_move_of_a_slab_atom_Å": 0.1, "structure_Å": "C 9.46 3.35 3.53; C 8.12 3.92 3.08; C 7.17 2.97 2.44; C 5.84 3.35 2.02; C 5.01 2.04 1.86; C 6.09 0.89 1.88; C 7.40 1.61 2.15; C 8.87 9.45 3.53; C 10.21 10.03 3.08; C 11.16 9.08 2.44; C 12.50 9.46 2.02; C 13.32 8.15 1.86; C 12.24 7.00 1.88; C 10.93 7.72 2.15"}}, {"copies": 3, "per_nm²": 2.0, "each_further_copy_eV": {"rev-vdW-DF2": 4.83, "r²SCAN+rVV10": 5.57, "optB88-vdW": 4.69, "RPBE": 7.27, "range": "2.58 eV, 46% of their mean size (0.88 eV without RPBE)", "signs": "agree"}, "mean_of_all_copies_eV": {"rev-vdW-DF2": 4.73, "r²SCAN+rVV10": 5.48, "optB88-vdW": 4.62, "RPBE": 7.0}, "in_rev-vdW-DF2": {"copies_by_their_bonds": {"C to 1 Al (×4)": 3}, "bonds_to_the_slab_Å": {"C–Al": "2.04 to 2.33"}, "to_the_nearest_other_copy_Å": "3.56 to 3.57", "mean_bader_charge_e": -2.09, "work_function_eV": 3.37, "largest_move_of_a_slab_atom_Å": 0.12, "structure_Å": "C 11.55 5.24 3.53; C 10.25 5.87 3.02; C 9.27 4.94 2.39; C 7.93 5.36 1.99; C 7.07 4.07 1.85; C 8.13 2.90 1.85; C 9.45 3.58 2.13; C 5.25 11.54 3.53; C 5.88 10.25 3.02; C 4.95 9.26 2.39; C 5.36 7.93 2.00; C 4.07 7.07 1.85; C 2.90 8.13 1.85; C 3.59 9.45 2.13; C 10.27 10.34 4.51; C 10.24 10.22 2.97; C 11.20 11.19 2.35; C 12.55 10.89 2.04; C 13.32 12.21 1.85; C 12.20 13.32 1.85; C 10.89 12.54 2.03"}}, {"copies": 4, "per_nm²": 2.7, "each_further_copy_eV": {"rev-vdW-DF2": 5.29, "r²SCAN+rVV10": 6.03, "optB88-vdW": 5.12, "RPBE": 8.01, "range": "2.89 eV, 47% of their mean size (0.91 eV without RPBE)", "signs": "agree"}, "mean_of_all_copies_eV": {"rev-vdW-DF2": 4.87, "r²SCAN+rVV10": 5.61, "optB88-vdW": 4.75, "RPBE": 7.25}, "in_rev-vdW-DF2": {"copies_by_their_bonds": {"C to 1 Al (×4)": 3, "C to 1 Al (×5)": 1}, "bonds_to_the_slab_Å": {"C–Al": "2.04 to 2.48"}, "to_the_nearest_other_copy_Å": "3.48 to 3.68", "mean_bader_charge_e": -2.05, "work_function_eV": 3.42, "largest_move_of_a_slab_atom_Å": 0.16, "structure_Å": "C 4.05 8.19 4.28; C 4.41 7.61 2.90; C 3.26 6.87 2.30; C 1.95 7.45 1.91; C 0.97 6.23 1.81; C 1.89 4.97 1.84; C 3.24 5.49 2.17; C 9.88 4.28 4.44; C 10.40 4.49 3.01; C 9.39 4.11 1.91; C 8.14 5.06 1.85; C 6.89 4.12 1.89; C 7.43 2.78 2.15; C 8.81 2.76 2.11; C 8.35 8.11 4.36; C 7.96 8.58 2.95; C 9.05 9.41 2.34; C 10.38 8.92 1.95; C 11.29 10.19 1.82; C 10.28 11.40 1.83; C 8.95 10.78 2.15; C 0.91 0.97 3.93; C 1.90 1.69 3.01; C 2.94 0.82 2.38; C 4.26 1.30 1.97; C 5.16 0.03 1.82; C 4.14 -1.17 1.82; C 2.81 -0.54 2.12"}}, {"copies": 5, "per_nm²": 3.3, "each_further_copy_eV": {"rev-vdW-DF2": 7.66, "r²SCAN+rVV10": 8.56, "optB88-vdW": 7.43, "RPBE": 9.92, "range": "2.49 eV, 30% of their mean size (1.13 eV without RPBE)", "signs": "agree"}, "mean_of_all_copies_eV": {"rev-vdW-DF2": 5.43, "r²SCAN+rVV10": 6.2, "optB88-vdW": 5.28, "RPBE": 7.78}, "in_rev-vdW-DF2": {"copies_by_their_bonds": {"C to 1 Al (×4)": 2, "C to 1 Al (×5)": 1, "C to 1 Al (×2)": 1, "C to 1 Al": 1}, "bonds_to_the_slab_Å": {"C–Al": "2.02 to 2.50"}, "to_the_nearest_other_copy_Å": "3.28 to 3.45", "mean_bader_charge_e": -1.55, "work_function_eV": 3.37, "largest_move_of_a_slab_atom_Å": 0.24, "structure_Å": "C 11.37 12.37 4.72; C 11.90 12.32 3.27; C 11.10 13.26 2.43; C 9.78 13.00 2.03; C 9.07 14.32 1.76; C 10.22 15.39 1.78; C 11.51 14.58 2.03; C 5.46 12.39 4.43; C 6.14 12.35 3.06; C 5.19 12.30 1.85; C 4.21 13.52 1.83; C 2.89 12.98 2.14; C 2.89 11.59 2.18; C 4.23 11.05 1.88; C 10.14 5.77 4.85; C 9.41 6.26 3.60; C 8.24 5.45 3.18; C 7.76 4.29 3.80; C 6.60 3.87 3.14; C 6.33 4.72 2.04; C 7.39 5.77 2.06; C 12.87 8.54 4.40; C 12.42 8.19 2.97; C 13.31 7.17 2.34; C 14.65 7.46 1.96; C 15.41 6.14 1.80; C 14.29 5.03 1.82; C 12.99 5.82 2.05; C 5.00 8.13 4.97; C 6.26 8.89 5.39; C 7.18 9.22 4.26; C 8.51 9.79 4.42; C 9.10 9.90 3.19; C 8.18 9.43 2.15; C 6.98 9.01 2.92"}}, {"copies": 6, "per_nm²": 4.0, "each_further_copy_eV": {"rev-vdW-DF2": 7.64, "r²SCAN+rVV10": 8.52, "optB88-vdW": 7.44, "RPBE": 10.34, "range": "2.90 eV, 34% of their mean size (1.08 eV without RPBE)", "signs": "agree"}, "mean_of_all_copies_eV": {"rev-vdW-DF2": 5.8, "r²SCAN+rVV10": 6.59, "optB88-vdW": 5.64, "RPBE": 8.21}, "in_rev-vdW-DF2": {"copies_by_their_bonds": {"C to 1 Al": 2, "C to 1 Al (×5)": 1, "C to 1 Al (×4)": 1, "C to 1 Al (×3)": 1, "C to 1 Al (×2)": 1}, "bonds_to_the_slab_Å": {"C–Al": "1.99 to 2.49"}, "to_the_nearest_other_copy_Å": "3.09 to 3.19", "mean_bader_charge_e": -1.37, "work_function_eV": 3.65, "largest_move_of_a_slab_atom_Å": 0.18, "structure_Å": "C 8.84 5.78 4.57; C 8.11 5.53 3.24; C 8.91 5.96 1.99; C 9.44 7.34 2.13; C 10.82 7.39 2.06; C 11.39 6.07 1.77; C 10.20 5.08 1.79; C 5.33 2.01 4.53; C 4.38 2.21 3.33; C 5.03 2.03 1.94; C 6.17 3.10 1.78; C 7.47 2.31 1.91; C 7.16 0.95 2.12; C 5.79 0.68 1.90; C 1.76 11.77 5.19; C 0.79 11.64 4.00; C 1.43 10.87 2.89; C 2.52 11.39 2.02; C 3.38 10.13 1.74; C 2.39 8.94 1.91; C 1.30 9.52 2.73; C 1.45 6.46 5.65; C 0.49 5.36 5.20; C 0.98 4.54 4.05; C 0.63 3.17 3.79; C 1.23 2.75 2.62; C 1.98 3.88 2.05; C 1.78 4.96 3.01; C 10.02 1.47 6.53; C 9.28 1.75 5.22; C 9.65 0.80 4.12; C 9.40 -0.63 4.12; C 9.88 -1.18 2.96; C 10.47 -0.11 2.14; C 10.30 1.10 2.95; C 6.00 10.40 4.73; C 6.55 9.62 3.54; C 5.76 8.41 3.16; C 4.83 7.76 3.98; C 4.45 6.56 3.37; C 5.05 6.44 2.09; C 5.94 7.64 1.96"}}, {"copies": 7, "per_nm²": 4.7, "each_further_copy_eV": {"rev-vdW-DF2": 8.03, "r²SCAN+rVV10": 8.82, "optB88-vdW": 7.85, "RPBE": 11.01, "range": "3.16 eV, 35% of their mean size (0.97 eV without RPBE)", "signs": "agree"}, "mean_of_all_copies_eV": {"rev-vdW-DF2": 6.12, "r²SCAN+rVV10": 6.91, "optB88-vdW": 5.96, "RPBE": 8.61}, "in_rev-vdW-DF2": {"copies_by_their_bonds": {"C to 1 Al": 3, "C to 1 Al (×5)": 2, "C to 1 Al (×2)": 1, "C to 1 Al (×4)": 1}, "bonds_to_the_slab_Å": {"C–Al": "2.02 to 2.52"}, "to_the_nearest_other_copy_Å": "2.87 to 3.06", "mean_bader_charge_e": -1.3, "work_function_eV": 3.68, "largest_move_of_a_slab_atom_Å": 0.24, "structure_Å": "C 1.39 6.57 6.36; C 1.00 6.68 4.88; C 1.47 5.54 4.02; C 1.38 4.13 4.35; C 1.83 3.40 3.29; C 2.27 4.30 2.21; C 2.03 5.64 2.78; C 9.16 9.60 6.87; C 9.66 10.38 5.64; C 8.81 10.19 4.42; C 7.38 10.40 4.35; C 6.95 10.14 3.08; C 8.10 9.77 2.23; C 9.24 9.84 3.17; C 10.28 2.85 6.05; C 9.37 2.37 4.92; C 10.11 1.80 3.75; C 9.81 0.60 3.11; C 10.70 0.36 2.02; C 11.65 1.50 2.03; C 11.23 2.34 3.10; C 5.13 8.63 6.33; C 4.38 8.78 5.00; C 4.65 7.65 4.04; C 4.65 6.26 4.45; C 4.84 5.47 3.35; C 4.98 6.30 2.14; C 4.87 7.68 2.69; C 5.63 1.92 4.51; C 4.55 2.01 3.43; C 5.06 2.00 1.97; C 6.24 3.04 1.75; C 7.51 2.20 1.78; C 7.14 0.84 1.95; C 5.76 0.65 1.83; C 1.39 10.98 5.09; C 0.67 11.66 3.91; C 1.19 11.08 2.64; C 2.39 11.54 2.00; C 3.19 10.24 1.70; C 2.10 9.10 1.74; C 0.78 9.83 2.09; C 9.08 6.17 4.42; C 8.24 6.10 3.14; C 9.05 6.07 1.83; C 10.08 7.24 1.76; C 11.41 6.62 1.97; C 11.31 5.25 2.02; C 9.95 4.80 1.77"}}, {"copies": 8, "per_nm²": 5.4, "each_further_copy_eV": {"rev-vdW-DF2": 11.37, "r²SCAN+rVV10": 12.44, "optB88-vdW": 11.14, "RPBE": 14.1, "range": "2.96 eV, 24% of their mean size (1.30 eV without RPBE)", "signs": "agree"}, "mean_of_all_copies_eV": {"rev-vdW-DF2": 6.77, "r²SCAN+rVV10": 7.6, "optB88-vdW": 6.61, "RPBE": 9.3}, "in_rev-vdW-DF2": {"copies_by_their_bonds": {"C to 1 Al": 5, "C to 1 Al (×2)": 2, "C to 1 Al (×4)": 1}, "bonds_to_the_slab_Å": {"C–Al": "2.00 to 2.36"}, "to_the_nearest_other_copy_Å": "2.65 to 3.08", "mean_bader_charge_e": -0.9, "work_function_eV": 3.59, "largest_move_of_a_slab_atom_Å": 0.3, "structure_Å": "C 1.43 2.02 4.43; C 1.55 1.86 2.91; C 0.81 2.93 2.21; C 1.25 4.27 1.94; C -0.02 5.10 1.71; C -1.18 4.08 1.64; C -0.52 2.77 1.83; C 6.75 11.99 6.50; C 7.85 11.36 5.64; C 7.50 11.17 4.18; C 6.74 12.04 3.37; C 6.54 11.49 2.06; C 7.32 10.20 2.07; C 7.82 10.07 3.41; C 1.43 5.28 6.46; C 2.56 5.67 5.51; C 2.13 6.44 4.29; C 0.91 7.19 4.21; C 0.83 7.81 3.00; C 2.03 7.54 2.22; C 2.80 6.61 3.09; C 8.44 2.69 6.44; C 7.97 2.80 4.98; C 8.83 2.08 3.99; C 10.05 1.45 4.39; C 10.47 0.59 3.42; C 9.53 0.60 2.27; C 8.54 1.64 2.70; C -0.13 11.21 6.91; C 0.65 10.31 5.94; C 0.08 10.32 4.55; C -1.26 9.93 4.19; C -1.42 10.11 2.85; C -0.18 10.60 2.25; C 0.72 10.71 3.40; C 5.96 5.46 6.07; C 5.66 5.61 4.58; C 5.30 4.34 3.86; C 4.71 3.18 4.50; C 4.52 2.20 3.56; C 4.95 2.66 2.23; C 5.43 4.04 2.52; C 4.13 9.02 6.65; C 5.11 9.04 5.47; C 4.58 9.76 4.27; C 4.08 11.12 4.24; C 3.66 11.40 2.97; C 3.83 10.22 2.11; C 4.44 9.23 3.02; C 10.01 5.89 6.10; C 10.28 5.20 4.76; C 9.54 5.87 3.64; C 9.93 7.13 3.14; C 9.10 7.51 2.07; C 8.10 6.44 1.91; C 8.44 5.45 2.90"}}], "denser_layers": "The search stopped once further copies bound over 3.5 eV more weakly than a lone one on PET-MAD. Beyond 7 in the cell further copies bind over 3.5 eV more weakly than a lone one in rev-vdW-DF2, so those rows are forced packings. A real layer may saturate well before that.", "whether_the_methods_agree_on_further_copies": {"margin_eV": 0.05, "on_each_member's_sign": {"agree": 8, "disagree": 0}, "on_each_pair's_order": {"agree": 26, "disagree": 0, "too_close_to_tell": 2}}, "run_times": ["a search for a fragment's layers with the learned potential PET-MAD (254 atoms): 9,170 s on 16 vCPUs (AMD EPYC).", "anneals by molecular dynamics, and relaxations with a learned potential, and not DFT, 8 runs (142 to 254 atoms): 89 to 144 s each on one shared H100.", "relaxations with a learned potential, and not DFT, 8 runs (142 to 254 atoms): 2 to 8 s each on one shared H100.", "rev-vdW-DF2 relaxation of a slab in our DFT code, 35 runs (126 to 254 atoms): 69 to 1,364 s each on 16 vCPUs (AMD EPYC, Intel Xeon).", "a run of our DFT code that needed more memory (142 atoms): 1,439 s on 16 vCPUs (Intel Xeon).", "rev-vdW-DF2 single point on a slab in our DFT code, with a search for lower electronic states, 5 runs (142 to 254 atoms): 319 to 1,758 s each on 32 vCPUs (AMD EPYC, Intel Xeon).", "r²SCAN+rVV10 single point on a slab in our DFT code, with a search for lower electronic states, 5 runs (126 to 190 atoms): 351 to 730 s each on 16 vCPUs (AMD EPYC, Intel Xeon).", "optB88-vdW single point on a slab in our DFT code, with a search for lower electronic states, 5 runs (126 to 190 atoms): 103 to 435 s each on 16 vCPUs (AMD EPYC, Intel Xeon).", "RPBE single point on a slab in our DFT code, with a search for lower electronic states, 5 runs (126 to 190 atoms): 76 to 147 s each on 16 vCPUs (AMD EPYC, Intel Xeon).", "rev-vdW-DF2 single point on a slab in our DFT code, with a search for lower electronic states, 5 runs (126 to 190 atoms): 56 to 1,586 s each on 16 vCPUs (AMD EPYC, Intel Xeon).", "r²SCAN+rVV10 single point on a slab in our DFT code, with a search for lower electronic states, 4 runs (206 to 254 atoms): 228 to 360 s each on 32 vCPUs (AMD EPYC).", "optB88-vdW single point on a slab in our DFT code, with a search for lower electronic states, 4 runs (206 to 254 atoms): 73 to 316 s each on 32 vCPUs (AMD EPYC, Intel Xeon).", "RPBE single point on a slab in our DFT code, with a search for lower electronic states, 4 runs (206 to 254 atoms): 48 to 208 s each on 32 vCPUs (AMD EPYC, Intel Xeon)."]}